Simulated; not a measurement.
{"formula": "MnSiF6", "space_group": "R-3", "property": "lattice thermal conductivity", "of": {"temperature_K": 300}, "method": {"name": "the phonons' Boltzmann equation with three-phonon, four-phonon and isotope scattering but none by spins, and wave-like tunnelling between branches, on forces from r²SCAN+U", "program": "The DFT code, phono3py 4.13 and FourPhonon 1.3, with our own scripts for the force constants", "known_error": "In our test of r²SCAN near 300 K on 44 crystals that are bonded in three dimensions, it lay typically 13% above single crystals' measured values and 50% above polycrystals', and one in ten was off by a factor of 2. None of those was a metal or a magnet, or held hydrogen."}, "notes": ["The crystal is taken as perfectly ordered, and any mixing of its elements on one kind of site, as in a solid solution, would usually lower the conductivity, and greatly if their masses differ widely.", "The conductivity is a mean over directions, for the perfect lattice as it is at 0 K, whether or not that survives to this temperature.", "The force constants were fitted to the forces in 84 randomly displaced supercells, with Born charges found by perturbation theory with PBEsol+U, on the crystal as relaxed in that, with a U of 3.9 eV on Mn.", "The forces are those of the antiferromagnetic state that was calculated, at 0 K. Heat that the spins carry is left out, and so is their scattering of phonons. That scattering would lower the lattice's part, above all where the spins are disordered. In our test at 300 K, MnF₂, MnO and MnTe, and NiO and Fe₂O₃ with a U, came out at 0.7 to 1.4 times their measured conductivities, but Cr₂O₃ at 3.4 times.", "The strongest bonds set the cubic forces' share, which says little of a loosely held atom.", "The carriers' medians are weighted by the heat that each mode carries, and that of the free path needn't be the product of the other two. These medians follow whichever modes still carry the heat, so more scattering can raise them.", "Branches are counted from the lowest at each wavevector.", "The phonons' mesh has 1,089 wavevectors, and a listed mode's share of the heat is that of all its equivalent wavevectors together. The modes nearest Γ also stand for the longer waves that the mesh misses, so their shares, and those of the lowest frequencies, depend on the mesh. The four-phonon rates are sampled at random, so the lifetime and share of a mode that is scattered mostly that way can be far off.", "Tunnelling between branches is in the conductivity, and is left out of the shares of the heat and of the medians.", "The heat capacity and the diffusivity too are the vibrations' alone.", "Wavevectors q are in the reciprocal axes of the conventional cell.", "The remaining notes are on the crystal's structure and ground state.", "In our tests on five chlorides and bromides, the gap in r²SCAN with a U was up to 1.5 eV too narrow. We have tested no fluoride, whose gap may be several eV too narrow.", "r²SCAN+U can choose the wrong magnetic order, or give one to a crystal that really has none."], "caution": "The crystal's structure or ground state is in some doubt; see the notes after the results.", "values": {"conductivity_W_per_m_K": 3.2, "conductivity_by_axis_W_per_m_K": {"a": 2.9, "b": 2.9, "c": 4.0}, "isotopically_pure_conductivity_W_per_m_K": 3.2, "conductivity_in_100_nm_grains_W_per_m_K": 2.5, "conductivity_by_axis_within_one_100_nm_grain_W_per_m_K": {"a": 2.2, "b": 2.2, "c": 3.0}, "frequency_below_which_heat_is_carried_in_100_nm_grains_cm-1": {"50%": 58, "90%": 263}, "percent_of_heat_by_the_lowest_three_branches_in_100_nm_grains": 77, "lattice_thermal_diffusivity_mm2_per_s": 1.2, "isochoric_heat_capacity_MJ_per_m3_K": 2.64, "heat_carriers": {"median_free_path_nm": 19, "median_speed_km_per_s": 3.1, "median_lifetime_ps": 5.7, "percent_of_heat_capacity_that_carries_half_the_heat": 0.93}, "frequency_below_which_heat_is_carried_cm-1": {"50%": 49, "90%": 221}, "percent_of_heat_by_frequency_cm-1": {"0 to 100": 82, "100 to 200": 7, "200 to 300": 3, "300 to 400": 1, "400 to 500": 1, "500 to 600": 2, "over 600": 3}, "percent_of_heat_by_branch": {"1": 41, "2": 30, "3": 12, "4": 1, "5": 3, "6": 2, "7 to 24": 11}, "modes_that_carry_the_most_heat": [{"branch": 1, "at": "q = (1/11, 0, 0)", "equivalent_wavevectors": 6, "frequency_cm-1": 17, "speed_km_per_s": 3.9, "lifetime_ps": 42, "percent_of_heat": 8.5}, {"branch": 2, "at": "q = (1/11, 0, 0)", "equivalent_wavevectors": 6, "frequency_cm-1": 24, "speed_km_per_s": 4.9, "lifetime_ps": 20, "percent_of_heat": 6.0}, {"branch": 2, "at": "q = (0, 1/11, 1/3)", "equivalent_wavevectors": 6, "frequency_cm-1": 30, "speed_km_per_s": 4.2, "lifetime_ps": 16, "percent_of_heat": 3.6}, {"branch": 3, "at": "q = (1/11, 0, 0)", "equivalent_wavevectors": 6, "frequency_cm-1": 32, "speed_km_per_s": 5.4, "lifetime_ps": 8.1, "percent_of_heat": 3.1}, {"branch": 1, "at": "q = (1/11, 1/11, 0)", "equivalent_wavevectors": 6, "frequency_cm-1": 25, "speed_km_per_s": 2.8, "lifetime_ps": 28, "percent_of_heat": 2.3}, {"branch": 1, "at": "q = (0, 1/11, 1/3)", "equivalent_wavevectors": 6, "frequency_cm-1": 23, "speed_km_per_s": 2.7, "lifetime_ps": 22, "percent_of_heat": 2.0}, {"branch": 3, "at": "q = (0, 0, 1/3)", "equivalent_wavevectors": 2, "frequency_cm-1": 41, "speed_km_per_s": 4.7, "lifetime_ps": 15, "percent_of_heat": 2.0}, {"branch": 1, "at": "q = (1/11, 0, 1/3)", "equivalent_wavevectors": 6, "frequency_cm-1": 22, "speed_km_per_s": 2.0, "lifetime_ps": 30, "percent_of_heat": 1.6}], "heat_capacity_weighted_anharmonic_linewidth_percent_of_frequency": 3.3, "cubic_forces_at_classical_thermal_displacements_percent_of_harmonic": 15, "four_phonon_percent_of_heat_carrying_phonons_scattering": 24, "tunnelling_percent_of_conductivity": 8}, "structure": {"cell": {"a": 4.994, "c": 13.263}, "sites": [["Mn", "3a", 0, 0, 0], ["Si", "3b", 0, 0, 0.5], ["F", "18f", 0.0429, 0.4062, 0.2404]], "relaxed_in": "r²SCAN+U (U = 1.7 eV on Mn)", "starting_structure": "a calculated one, made by putting other elements into a structure from the Materials Project or the Crystallography Open Database and relaxing it with the learned potential PET-OMat"}, "ground_state": {"method": "r²SCAN+U", "program": "dft", "energy_above_hull_meV_per_atom": 0, "magnetic_order": "antiferromagnetic", "kind_of_order_is_decided_in_this_method": false}, "notes_on_the_results": {"notes": ["The conductivity would be 37% higher without four-phonon scattering, and unchanged in the relaxation-time approximation.", "Our own correction for the longest sound waves, which phono3py's mesh samples poorly, gives 12% of the conductivity.", "The grains' walls are taken to scatter every phonon. The conductivity in grains includes 0.25 W/(m K) of tunnelling, which was calculated again with the walls' scattering added to the modes' widths. The values by axis within one grain include tunnelling.", "Tunnelling isn't calculated again for the mean values without four-phonon scattering and with one isotope of each element, but is held at 0.25 W/(m K).", "By the fitted force constants, the lowest optical mode at Γ is 113 cm⁻¹, with 100% of its kinetic energy on F; and the lowest mode of the waves that double the cell, at q = (0, 1/2, 1), is 61 cm⁻¹, moving the atoms mostly perpendicular to c, with 53% of its kinetic energy on F, 32% on Mn and 15% on Si. A mode can be low because its atoms are heavy, so these shares needn't show which atom is held most loosely.", "A separate calculation of its harmonic spectrum, by frozen waves, found no imaginary mode at its own wavevectors.", "The remaining notes are on the crystal's structure and ground state.", "The magnetic order is undecided, since the lowest states are too close to rank with confidence.", "The gap depends on the order: in r²SCAN+U and on the same k-points, another state, with a net moment of 5.0 μB per formula unit, has a gap that is 0.37 eV narrower."]}, "run_times": {"this_property": ["Drawing of randomly displaced supercells: 3 s on 4 vCPUs (AMD EPYC).", "r²SCAN+U single point, 88 runs (spin-polarised): from 10 s (48 atoms, 6 k-points) to 30 s (80 atoms, 2×2×2 k-mesh) on 16 vCPUs (AMD EPYC), summing to 22 min.", "PBEsol+U single point (16 atoms, 49 k-points, spin-polarised): 7 s on 4 vCPUs (AMD EPYC).", "PBEsol+U single point (16 atoms, 242 k-points, spin-polarised): 7 s on 16 vCPUs (AMD EPYC).", "PBEsol+U relaxation (16 atoms, 49 k-points, spin-polarised, 8 steps): 15 s on 4 vCPUs (AMD EPYC).", "PBEsol+U single point with band energies, 2 runs (16 atoms, 242 k-points, spin-polarised): 7 s (bands at 20 k-points) and 8 s (bands at 46 k-points) on 16 vCPUs (AMD EPYC).", "PBEsol+U DFPT permittivity and Born charges with their ground state (16 atoms, 49 k-points, further k-points of its own for the field's response, spin-polarised): 14 s on 16 vCPUs (AMD EPYC).", "phono3py and FourPhonon, phonon Boltzmann transport with three-phonon scattering and randomly sampled four-phonon processes, after a fit of force constants to given forces (8 atoms, 1,089 three-phonon q-points): 3.2 min on 16 vCPUs (AMD EPYC).", "Together these used 7.0 vCPU-hours."]}}